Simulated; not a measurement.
{"formula": "TlCaCeBr6", "space_group": "P-31c", "property": "orbital make-up of the electronic states", "method": {"name": "r²SCAN+U (U = 1 eV on Ce), with Löwdin's projections of the states", "program": "dft", "known_error": "We haven't tested it with a U on an f shell, and without a U another choice of orbitals often changes a share by 10 to 60% of itself, and typically moves a centre by 0.1 eV, or by 0.3 for an early metal's d and 0.7 for a metal's p."}, "notes": ["The DFT code projects the states on free atoms' orbitals, made orthogonal by Löwdin's method, and our own script averages over energy, so counts and shares are approximate.", "A shell's centre is the mean energy of the middle 80% of its filled states, over all its element's atoms, and its marks are the means around their 10% and 90% points. Its count includes its share of the bonds, so a formally empty shell has one too.", "Energies are from the valence-band top, and states are counted down to −12 eV, or −17 for Tl 6s, Tl 6p, Ce 5d and Br 4p. A shell may have gaps between its marks, so its centre is a mean and needn't be a level. Weight in a distant band can pull a mark far out, and the centre too.", "The U lowers the filled states of the shell that it acts on and raises the empty ones, so these figures depend on its size.", "The shares of the highest filled and the lowest empty state are means over any states that are degenerate with them. Those within 0.3 eV can differ, since a flatter band nearby can outweigh that state.", "The rest of the states lies in shells that aren't named, such as most elements' outer s, or in no orbital, as between the atoms. Most metals' empty p shells aren't projected on, so their neighbours' counts and shares take in part of that weight.", "The empty d shell of Ca is projected on for the shares, and not for the counts.", "The d shells of Ca and Ce are wide enough to take in part of the neighbours' states, so their weight in the filled states can be too high.", "These states are calculated without spin–orbit coupling, which would split Br 4p, Ce 4f and Tl 6p.", "The remaining notes are on the crystal's structure and ground state.", "In our tests on UO₂, CeO₂ and CeF₃, the gap in r²SCAN+U was about 1 to 3 eV too narrow (against the measured gaps in Chen and Kaltsoyannis, J. Phys. Chem. C 126, 11426, 2022; Lukens et al., Chemical Science, 2023; and Itoh et al., Journal of Luminescence, 2009).", "r²SCAN+U can choose the wrong magnetic order, or give one to a crystal that really has none."], "caution": "The crystal's structure or ground state is in some doubt; see the notes after the results.", "values": {"filled_shells": {"Tl 6s": {"electrons_per_atom": 2.0, "centre_eV": -4.07, "lower_mark_eV": -4.9, "upper_mark_eV": -1.2}, "Tl 6p": {"electrons_per_atom": 0.7, "centre_eV": null, "lower_mark_eV": null, "upper_mark_eV": -2.0}, "Ce 5d": {"electrons_per_atom": 1.6, "centre_eV": null, "lower_mark_eV": null, "upper_mark_eV": -2.0}, "Ce 4f": {"electrons_per_atom": 1.2, "centre_eV": -0.13, "lower_mark_eV": -1.8, "upper_mark_eV": 0.0}, "Br 4p": {"electrons_per_atom": 5.5, "centre_eV": -2.29, "lower_mark_eV": -3.2, "upper_mark_eV": -1.5}}, "shares_within_0.3_eV_of_the_valence_band_top_percent": {"Ce 4f": 100}, "shares_within_0.3_eV_of_the_conduction_band_bottom_percent": {"Ce 4f": 96, "Br 4p": 3, "the rest": 1}, "shares_of_the_highest_filled_state_percent": {"Ce 4f": 100}, "shares_of_the_lowest_empty_state_percent": {"Ce 4f": 96, "Br 4p": 2, "Tl 6p": 1, "Ca 3d": 1, "the rest": 1}, "other_spins_edge_below_the_valence_band_top_eV": 0.8, "other_spins_edge_above_the_conduction_band_bottom_eV": 0.85, "top_and_bottom_have_opposite_spins": false}, "structure": {"cell": {"a": 7.563, "c": 14.025}, "sites": [["Tl", "2b", 0, 0, 0], ["Ca", "2c", "1/3", "2/3", 0.25], ["Ce", "2d", "2/3", "1/3", 0.25], ["Br", "12i", 0.0027, 0.3686, 0.1324]], "relaxed_in": "r²SCAN+U (U = 1 eV on Ce)", "starting_structure": "a calculated one from the Alexandria database"}, "ground_state": {"method": "r²SCAN+U", "program": "dft", "energy_above_hull_meV_per_atom": 25, "magnetic_order": "ferromagnetic", "kind_of_order_is_decided_in_this_method": false}, "notes_on_the_results": {"notes": ["Part of Tl 6p lies far down, among the s bands, which pull its lower mark down to −14.4 eV, and can pull its centre too, which comes out at −4.61 eV, so neither is given as a value.", "Part of Ce 5d lies far down, among the s bands, which pull its lower mark down to −13.9 eV, and can pull its centre too, which comes out at −3.81 eV, so neither is given as a value.", "The remaining notes are on the crystal's structure and ground state.", "The magnetic order is undecided, since the lowest states are too close to rank with confidence. The spins lie 7.6 Å or more apart and hardly couple, so they would be paramagnetic at all but the lowest temperatures.", "The electrons with a U may settle in several states, and this is the lowest that a search found in this cell."]}, "run_times": {"this_property": ["r²SCAN+U single point with density of states, 2 runs (18 atoms, 48 k-points, 324-point k-mesh for the density of states, spin-polarised): 74 to 93 s each on 16 vCPUs (Intel Xeon).", "Of these, the runs added for the analysis of the shells (methods run: r²SCAN+U) used 25 vCPU-minutes.", "Of these, the runs added for the analysis of the band edges (methods run: r²SCAN+U) used 20 vCPU-minutes.", "A calculation may also rest on runs that weren't added for it."]}}